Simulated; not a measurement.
{"title": "Selective deposition: binding and first reactions of HfCl₄ [hafnium tetrachloride] on amorphous Si₃N₄ with 4.3 NH₂ and 4.3 NH per nm²", "notation": "A star marks what is bound to the surface.", "series": [{"series": "Selective deposition: HfCl₄ [hafnium tetrachloride] on each surface", "what_changes": "the surface"}, {"series": "Selective deposition: each precursor on amorphous Si₃N₄ with 4.3 NH₂ and 4.3 NH per nm²", "what_changes": "the precursor"}], "method": {"slab": "The slab was cut from a glass that learned NEP potentials quenched from the melt, and that r²SCAN+rVV10 relaxed to zero stress. Its lower part is held, and the cut bonds there are capped with H. The learned PET-MAD-S 1.6 annealed both the glass and the slab's top, and r²SCAN+rVV10 then chose among several forms. For this record DFT relaxed all but the 39 held atoms of the slab's 105 (Si₃₁N₄₆H₂₈), in a periodic cell of 10.73 by 10.87 Å at 87° (1.16 nm²) that is 27.5 Å high.", "dft": "Plane-wave PAW DFT, with a cutoff of 510 eV (around which the plane waves fade out), the Γ point alone, Gaussian smearing of 0.01 eV and a dipole correction. Each gas is one molecule in a box, at the same cutoff. Structures were converged on r²SCAN+rVV10's own forces, to 0.03 eV/Å unless a doubt says otherwise, by our optimiser, in which a learned potential only chooses the next point. Each energy is then a single point with a search for lower electronic states, magnetic ones included. The values in HSE06-D3(BJ), optB88-vdW, rev-vdW-DF2 and ωB97M-V are such single points on r²SCAN+rVV10's structures, and not those methods' own minima or saddles.", "search_for_poses": "Poses of the whole molecule were proposed by the learned potential PET-MAD-S 1.6.0 and another learned potential, from 208 starts and by brief heating. DFT relaxed 6 of the lowest. The bound state is the lowest that stayed whole, of those and of the reactions' own starts, and a lower one may exist.", "search_for_reactions": "The sorts of reaction were chosen by rule, from the molecule's groups and the face's sites. Each was searched with the potential PET-MAD (PET-MAD-S 1.6, learned from r²SCAN without spin), with D3(BJ) added, from many docked starts at a few sites of each kind and from the lowest poses, by climbing from half-made bonds and by driving them. A second search with a learned potential proposed further paths. DFT followed the likeliest paths of the likeliest sorts, going by their tops and by how firmly their products are held. A product is its own path's, and a lower one may lie at another site. A saddle has a negative curvature in DFT, and was followed down on both sides. No barrier was searched for between the gas, the bound state and a path's own start. A lower path, or another reaction altogether, may exist.", "warnings": "The optimiser's points go through the program's interface for dynamics, which can warn of a trajectory's energy whenever the search jumps to an unrelated structure. A real change of electronic state at a given structure shows against its single point, and is then listed as a doubt.", "states": "All of these are r²SCAN+rVV10's, unless a key names another method. An atom's number is its place in the cell, and a bonded neighbour is any atom within about 1.3 times the sum of the covalent radii, which at a saddle can be a mere contact. Energies count from the surface before the step, with any arriving gas far away. An imaginary wavenumber is from DFT's curvature along a direction that the optimiser's model gave, so its size is a lower limit. A slab's gap and edges are those of the whole thin slab at its k-points, surface states and underside included, so they aren't the material's own. Where a molecule has no bound empty level, its LUMO is a state of its box. The dipole is the whole cell's, and is positive where its positive end is on top. Lists of vibrations hold the other atoms still, and so can give a smaller imaginary one. Positions are those of the molecule and the atoms that hold it, with the vacuum along +z."}, "known_errors": ["This method's transition states missed our check against measurements: r²SCAN+rVV10 put 18 of 19, mostly of small molecules on silicon and metals, lower against the gas than experiments do, and was off by 0.38 eV on average (76% of their mean size, or 3.7 decades in a rate at 250 °C), and rev-vdW-DF2 by 0.30 eV (59%). A second check judged r²SCAN+rVV10's mean errors by pass marks that we fixed beforehand. Its measurements are mostly of small molecules, and its desorptions mostly of weakly bound ones, near 200 K. The 55 free-energy barriers to desorption from metals were 22% off, mostly too high, which passes, but is no better than guessing one value for all (rev-vdW-DF2 was 30% off, mostly too low, and misses). Without Au and Ag r²SCAN+rVV10's error is 32%, which would miss. The 31 on bare oxides and graphite were 18% off, which passes (rev-vdW-DF2 was 29% off, and misses). The 20 prefactors of desorption were 1.5 decades off, mostly too high, which only just passes, but is no better than guessing one value for all. The 16 free-energy barriers to a first reaction on metals were 26% off, mostly too low, which misses (rev-vdW-DF2 was 26% off, mostly too low, and misses). The 14 free-energy barriers to a layer's decomposition on metals were 51% off, mostly too high, which misses, and is no better than guessing one value for all (rev-vdW-DF2 was 50% off, and misses). The worst was four times too high, in a perfect layer that left its fragments no free site, and 3 more layers gave no value. The 10 chances that a precursor reacts at a collision were 4.2 decades off, too high in 8, which misses, and is no better than guessing one value for all (rev-vdW-DF2 was 4.0 decades off, too high in 8, and misses). About half of those references are our estimates from the dose that saturates a face, whereas the calculation is for its best site. The 12 chances that H₂ or CH₄ reacts at a collision with a metal were 1.6 decades off, too high in 12, which passes (rev-vdW-DF2 was 1.0 decades off, too high in 10, and passes). The 43 full layers' densities were 27% off, which misses. On metals the outcome was right for 42 of 43 molecules that react on heating, and 18 of 27 that leave whole, which misses. Another 5 of its slowest cases hadn't ended. No rate was checked for a precursor of Mo, Ru or Hf, on a native oxide, or for any precursor on a layer.", "In r²SCAN+rVV10, 39 bound states moved by 0.02 eV on average (1% of the binding), and by 0.2 eV at most. The tops of 34 fastest reactions moved by 0.11 eV (11% of the barrier): four were lower by 0.1 to 0.5 eV, and three were higher, the worst by 0.8 and 1.2 eV. Once a slower reaction's top fell by 0.5 eV, which made it the fastest. Both searches share their potentials and their rules for sites, so they can miss the same path.", "Outside the rates, energies are electronic ones, extrapolated to no smearing, with no zero-point, thermal or entropy terms and no spin–orbit coupling. They hold for this slab and coverage, and the slab's size wasn't varied for this case.", "The face is one ideal slab, without steps, defects or impurities other than any that its description names, and it carries one such molecule in each cell.", "These are calculated steps on ideal slabs, and no forecast of whether or where a film grows, even where the methods agree. A rule that we built on such steps called 22 of 50 published cases of selective deposition rightly (44%), where always saying “no selectivity” gets 25.", "The Si₃N₄ slab isn't in its lowest form. The values here count from the slab as it was prepared, unless they say otherwise."], "doubts": ["This is one patch of 1.2 nm² of one glass, whose sites differ from each other and from other patches'. Its top has tetrahedra that share an edge, which may be unusually reactive."], "binding": {"value": {"quantity": "adsorption energy, which is negative where it binds. With its sign turned it's the barrier to desorption, if none lies in the way of adsorption", "eV": {"r²SCAN+rVV10": -2.08, "HSE06-D3(BJ)": -2.35, "optB88-vdW": -2.03, "rev-vdW-DF2": -1.84, "ωB97M-V": -2.29}, "agreement": "The slab's 5 methods with dispersion agree on the sign, and span 0.51 eV, or 25% of r²SCAN+rVV10's value."}, "relaxed_poses_above_the_lowest_in_r²SCAN+rVV10_eV": "0.00, 0.13, 0.14, 0.15, 0.45, 0.59. These are the relaxations' own energies, before any search for a lower magnetic state.", "held_by": "2 bonds between its Hf and the face's N and 1 hydrogen bond between its Cl and the face's H", "shortest_distances_Å": {"its Hf to the face's N": 2.32, "its Cl to the face's H": 2.37}, "its_most_stretched_bond": "Hf–Cl, by 7%", "states": {"the surface alone": {"bonded_neighbours_Å": {"N70": "Si69 1.74, Si60 1.78, Si71 1.79", "N103": "H105 1.01, H104 1.01, Si71 1.73"}, "bader_charges_e": {"N70": -2.39, "N103": -1.53}, "gap_eV": {"r²SCAN+rVV10": 3.77, "HSE06-D3(BJ)": 4.4}, "band_edges_from_the_vacuum_eV": {"r²SCAN+rVV10": {"highest_filled": -4.53, "lowest_empty": -0.76}, "HSE06-D3(BJ)": {"highest_filled": -5.15, "lowest_empty": -0.75}}, "dipole_e_Å": 0.48}, "the free molecule": {"bonded_neighbours_Å": {"Hf106": "Cl110 2.30, Cl107 2.30, Cl109 2.30, Cl108 2.30"}, "bader_charges_e": {"Hf106": 2.39}, "homo_lumo_gap_eV": {"r²SCAN+rVV10": 5.88, "HSE06-D3(BJ)": 6.82}}, "the bound molecule": {"bonded_neighbours_Å": {"N70": "Si69 1.79, Si71 1.84, Si60 1.85, Hf106 2.32", "N103": "H104 1.02, H105 1.02, Si71 1.78, Hf106 2.36", "Hf106": "N70 2.32, N103 2.36, Cl107 2.34, Cl109 2.44, Cl108 2.45, Cl110 2.45"}, "bader_charges_e": {"N70": -2.32, "N103": -1.56, "Hf106": 2.49, "sum over the atoms from the gas": -0.2}, "gap_eV": {"r²SCAN+rVV10": 3.33, "HSE06-D3(BJ)": 4.33}, "dipole_e_Å": -0.62}}, "vibrations": {"method": "r²SCAN+rVV10, harmonic, with imaginary wavenumbers written as negative", "moving_atoms": "H2Cl4HfN2Si", "zero_point_energy_less_the_reactants_eV": 0.05, "wavenumbers_per_cm": [3536, 3444, 1547, 910, 875, 784, 748, 689, 624, 576, 526, 481, 389, 357, 319, 311, 283, 267, 217, 181, 157, 142, 139, 108, 90, 83, 79, 59, 51, 38]}, "positions_Å": "Si60 4.44 10.70 12.20; Si69 2.16 9.31 12.87; N70 3.00 10.82 13.35; Si71 1.84 12.24 13.14; N103 1.52 12.23 14.89; H104 1.46 13.13 15.36; H105 0.69 11.69 15.12; Hf106 3.47 11.09 15.60; Cl107 2.45 11.07 17.71; Cl108 4.12 13.45 15.73; Cl109 5.88 10.76 15.56; Cl110 3.40 8.64 15.54"}, "reactions": [{"sort": "exchange of its Cl with the face's N–H", "equation": "N–H* + HfCl₄ → N–HfCl₃* + HCl", "reacting_bonds": {"where_the_path's_search_began": "at an NH₂ bonded to one Si, with the proton brought to an NH bonded to two Si", "bonds_to_form": ["Hf106–N103"], "bonds_to_break": ["N103–H104", "Hf106–Cl107"], "pairs_that_the_search_drew_together": ["H104–Cl107", "H104–N72"]}, "outcome": "Two saddles were found on the path.", "values": [{"quantity": "barrier, from the bound molecule to the highest saddle", "eV": {"r²SCAN+rVV10": 0.79, "HSE06-D3(BJ)": 0.85, "optB88-vdW": 0.8, "rev-vdW-DF2": 0.77, "ωB97M-V": 0.97}, "agreement": "The slab's 5 methods with dispersion span 0.20 eV, or 25% of r²SCAN+rVV10's value."}, {"quantity": "energy of the highest saddle, from the reactants apart", "eV": {"r²SCAN+rVV10": -1.29, "HSE06-D3(BJ)": -1.5, "optB88-vdW": -1.22, "rev-vdW-DF2": -1.07, "ωB97M-V": -1.33}, "agreement": "The slab's 5 methods with dispersion agree on the sign, and span 0.43 eV, or 33% of r²SCAN+rVV10's value."}, {"quantity": "reaction energy with all the products on the surface, from the reactants apart", "eV": {"r²SCAN+rVV10": -1.29, "HSE06-D3(BJ)": -1.51, "optB88-vdW": -1.24, "rev-vdW-DF2": -1.08, "ωB97M-V": -1.36}, "agreement": "The slab's 5 methods with dispersion agree on the sign, and span 0.43 eV, or 33% of r²SCAN+rVV10's value."}, {"quantity": "reaction energy with the by-product in the gas, from the reactants apart", "eV": {"r²SCAN+rVV10": -0.81, "HSE06-D3(BJ)": -1.02, "optB88-vdW": -0.76, "rev-vdW-DF2": -0.64, "ωB97M-V": -0.99}, "agreement": "The slab's 5 methods with dispersion agree on the sign, and span 0.38 eV, or 47% of r²SCAN+rVV10's value."}, {"quantity": "desorption energy of the by-product, which includes the surface's relaxation afterwards, with no barrier searched for", "eV": {"r²SCAN+rVV10": 0.48, "HSE06-D3(BJ)": 0.49, "optB88-vdW": 0.48, "rev-vdW-DF2": 0.44, "ωB97M-V": 0.37}, "agreement": "The slab's 5 methods with dispersion agree on the sign, and span 0.12 eV, or 25% of r²SCAN+rVV10's value."}], "states": [{"state": "the path's start", "is": "a minimum", "energy_eV": -1.79, "lengths_Å": {"Hf106–N103": 2.38, "N103–H104": 1.02, "Hf106–Cl107": 2.52, "H104–Cl107": 2.49, "H104–N72": 3.85}, "bonded_neighbours_Å": {"N72": "H90 1.01, Si69 1.73, Si59 1.74", "N103": "H105 1.02, H104 1.02, Si71 1.77, Hf106 2.38", "H104": "N103 1.02", "Hf106": "N97 2.34, N103 2.38, Cl109 2.35, Cl108 2.39, Cl110 2.52, Cl107 2.52", "Cl107": "Hf106 2.52"}, "bader_charges_e": {"N72": -1.99, "N103": -1.56, "H104": 0.42, "Hf106": 2.5, "Cl107": -0.71, "sum over the atoms from the gas": -0.19}, "gap_eV": {"r²SCAN+rVV10": 3.77, "HSE06-D3(BJ)": 4.79}, "dipole_e_Å": -1.0, "other_bonds_since_the_reactants": "N97–Hf106 formed"}, {"state": "saddle 1", "is": "a saddle", "energy_eV": -1.49, "lengths_Å": {"Hf106–N103": 2.28, "N103–H104": 1.04, "Hf106–Cl107": 3.4, "H104–Cl107": 2.18, "H104–N72": 4.36}, "angles_deg": {"H104–N103–Hf106": 98, "Cl107–Hf106–N103": 60}, "imaginary_wavenumber_per_cm": 55, "bonded_neighbours_Å": {"N72": "H90 1.01, Si69 1.73, Si59 1.75", "N103": "H105 1.02, H104 1.04, Si71 1.77, Hf106 2.28", "H104": "N103 1.04", "Hf106": "N103 2.28, N97 2.34, N91 2.50, Cl109 2.32, Cl108 2.39, Cl110 2.43", "Cl107": "none"}, "bader_charges_e": {"N72": -1.98, "N103": -1.61, "H104": 0.46, "Hf106": 2.52, "Cl107": -0.77}, "gap_eV": {"r²SCAN+rVV10": 3.39, "HSE06-D3(BJ)": 4.43}, "dipole_e_Å": -0.93, "other_bonds_since_the_reactants": "N91–Hf106 and N97–Hf106 formed"}, {"state": "intermediate 1", "is": "a minimum", "energy_eV": -1.97, "lengths_Å": {"Hf106–N103": 2.32, "N103–H104": 1.02, "Hf106–Cl107": 4.91, "H104–Cl107": 4.54, "H104–N72": 4.34}, "bonded_neighbours_Å": {"N72": "H90 1.01, Si69 1.74, Si59 1.75", "N103": "H104 1.02, H105 1.02, Si71 1.79, Hf106 2.32", "H104": "N103 1.02", "Hf106": "N103 2.32, N91 2.34, N97 2.34, Cl109 2.34, Cl108 2.38, Cl110 2.38", "Cl107": "none"}, "bader_charges_e": {"N72": -1.98, "N103": -1.56, "H104": 0.42, "Hf106": 2.53, "Cl107": -0.78}, "gap_eV": {"r²SCAN+rVV10": 3.15, "HSE06-D3(BJ)": 4.17}, "dipole_e_Å": -0.66, "other_bonds_since_the_reactants": "N91–Hf106 and N97–Hf106 formed"}, {"state": "saddle 2", "is": "a saddle", "energy_eV": -1.29, "lengths_Å": {"Hf106–N103": 2.13, "N103–H104": 1.52, "Hf106–Cl107": 4.18, "H104–Cl107": 1.43, "H104–N72": 4.69}, "angles_deg": {"H104–N103–Hf106": 108, "Cl107–Hf106–N103": 42}, "imaginary_wavenumber_per_cm": 93, "bonded_neighbours_Å": {"N72": "H90 1.01, Si69 1.73, Si59 1.74", "N103": "H105 1.02, Si71 1.73, Hf106 2.13", "H104": "Cl107 1.43", "Hf106": "N103 2.13, N97 2.40, N91 2.41, Cl109 2.34, Cl108 2.36, Cl110 2.46", "Cl107": "H104 1.43"}, "bader_charges_e": {"N72": -1.98, "N103": -1.72, "H104": 0.42, "Hf106": 2.52, "Cl107": -0.56}, "gap_eV": {"r²SCAN+rVV10": 3.57, "HSE06-D3(BJ)": 4.59}, "dipole_e_Å": -0.87, "other_bonds_since_the_reactants": "N91–Hf106 and N97–Hf106 formed"}, {"state": "the path's end", "is": "a minimum", "energy_eV": -1.29, "lengths_Å": {"Hf106–N103": 2.11, "N103–H104": 1.66, "Hf106–Cl107": 4.24, "H104–Cl107": 1.38, "H104–N72": 4.72}, "bonded_neighbours_Å": {"N72": "H90 1.01, Si69 1.73, Si59 1.74", "N103": "H105 1.02, Si71 1.72, Hf106 2.11", "H104": "Cl107 1.38", "Hf106": "N103 2.11, N97 2.40, N91 2.41, Cl109 2.34, Cl108 2.37, Cl110 2.47", "Cl107": "H104 1.38"}, "bader_charges_e": {"N72": -1.98, "N103": -1.74, "H104": 0.4, "Hf106": 2.52, "Cl107": -0.5}, "gap_eV": {"r²SCAN+rVV10": 3.6, "HSE06-D3(BJ)": 4.62}, "dipole_e_Å": -0.85, "other_bonds_since_the_reactants": "N91–Hf106 and N97–Hf106 formed"}, {"state": "the surface after the step", "is": "a minimum", "lengths_Å": {"Hf106–N103": 2.05}, "bonded_neighbours_Å": {"N72": "H90 1.01, Si69 1.73, Si59 1.74", "N103": "H105 1.02, Si71 1.70, Hf106 2.05", "Hf106": "N103 2.05, N91 2.39, N97 2.42, Cl109 2.37, Cl108 2.38, Cl110 2.50"}, "bader_charges_e": {"N72": -1.98, "N103": -1.78, "Hf106": 2.52}, "gap_eV": {"r²SCAN+rVV10": 3.75, "HSE06-D3(BJ)": 4.74}, "band_edges_from_the_vacuum_eV": {"r²SCAN+rVV10": {"highest_filled": -6.42, "lowest_empty": -2.67}, "HSE06-D3(BJ)": {"highest_filled": -7.07, "lowest_empty": -2.33}}, "dipole_e_Å": -0.75, "other_bonds_since_the_reactants": "N91–Hf106 and N97–Hf106 formed"}, {"state": "the leaving gas", "is": "a molecule of HCl", "lengths_Å": {"H104–Cl107": 1.28}, "bonded_neighbours_Å": {"H104": "Cl107 1.28", "Cl107": "H104 1.28"}, "bader_charges_e": {"H104": 0.29, "Cl107": -0.29}, "homo_lumo_gap_eV": {"r²SCAN+rVV10": 7.77, "HSE06-D3(BJ)": 8.29}}], "vibrations_at_its_top": {"method": "r²SCAN+rVV10, harmonic, with imaginary wavenumbers written as negative", "moving_atoms": "H6Cl4HfN3", "zero_point_energy_less_the_reactants_eV": -0.05, "wavenumbers_per_cm": [3507, 3494, 3431, 3418, 3418, 1587, 1567, 1240, 1084, 1038, 963, 959, 947, 930, 905, 725, 659, 624, 606, 600, 574, 413, 385, 361, 351, 339, 304, 285, 229, 222, 158, 129, 119, 111, 107, 97, 88, 74, 57, 49, 42, -83]}, "positions_Å": {"saddle 2": "Si59 -0.10 8.58 12.43; Si69 2.14 9.36 12.85; Si71 1.90 12.26 13.24; N72 0.85 8.83 13.88; H90 0.90 8.24 14.69; N91 -1.58 3.07 13.96; N97 1.35 4.75 14.03; N103 0.98 1.88 14.87; H104 2.40 1.85 15.42; H105 0.62 1.09 15.40; Hf106 0.02 3.61 15.67; Cl107 3.74 1.73 15.90; Cl108 -1.45 2.36 17.04; Cl109 1.62 4.30 17.23; Cl110 -1.21 5.74 15.64", "the surface after the step": "Si59 -0.09 8.58 12.43; Si69 2.14 9.37 12.86; Si71 1.88 12.26 13.27; N72 0.85 8.81 13.88; H90 0.90 8.22 14.69; N91 -1.58 3.07 13.95; N97 1.32 4.76 14.01; N103 0.85 1.86 14.84; H105 1.27 1.27 15.54; Hf106 0.03 3.55 15.65; Cl108 -1.56 2.54 17.10; Cl109 1.76 4.08 17.18; Cl110 -1.13 5.77 15.63"}}], "rates": {"about": "Rates are by transition-state theory, from each named method's energies on r²SCAN+rVV10's structures, with a value for each temperature. The spread is the range of the methods' logarithms. rev-vdW-DF2 and optB88-vdW are close kin, so their agreement shows little. Gases are ideal, with their translation, rigid rotation, symmetry number and spin. Calculated vibrations are r²SCAN+rVV10's harmonic ones, of the whole molecule and of the surface's light atoms that it engages. A small imaginary one counts as real, and any under 50 cm⁻¹ is raised to that. Every site is taken to cover 0.2 nm², to match the calculated one, to ignore its neighbours and to trap each molecule that strikes it while it's empty. Desorption follows from that by detailed balance. “At once” marks a constant over kT/h, about 10¹³ s⁻¹, where this theory fails and no spread is given. A reaction's rate is how fast an unreacted site is converted for good, if that were its only reaction. A product can fall back until its by-product leaves, or until a further step uses it up, which is assumed to take a second. Only the time that a site spends unreacted is counted, so a rate can exceed that step's. The rate includes the wait for a molecule, so it can't exceed the collisions, and methods that all reach that limit may still differ on the barrier. Tunnelling, other conformers and a weakly bound molecule's free gliding are left out, so the spread isn't the whole error. These are single steps on an ideal face, and not rates of growth.", "celsius": [150, 250, 350, 450], "gas_pressure_Pa": 10, "log10_collisions_with_a_site_per_second": [4.2, 4.1, 4.1, 4.0], "the_whole_molecule": {"vibrations": "calculated", "entropy_of_adsorption_J_per_mol_K_at_250_C_and_1_bar": -188, "desorption": {"log10_prefactor_per_second_at_250_C": 17.7, "arrhenius_activation_energy_eV_at_250_C": {"r²SCAN+rVV10": 1.96, "rev-vdW-DF2": 1.73, "optB88-vdW": 1.91, "HSE06-D3(BJ)": 2.23, "ωB97M-V": 2.18}, "log10_rate_constant_per_second": {"r²SCAN+rVV10": [-5.6, -1.1, 1.9, 4.0], "rev-vdW-DF2": [-2.8, 1.1, 3.8, 5.7], "optB88-vdW": [-5.0, -0.7, 2.3, 4.4], "HSE06-D3(BJ)": [-8.9, -3.8, -0.3, 2.1], "ωB97M-V": [-8.2, -3.2, 0.1, 2.5], "spread": [6.1, 4.9, 4.1, 3.6]}}, "log10_share_of_sites_taken_if_it_did_not_react": {"r²SCAN+rVV10": [0.0, 0.0, 0.0, -0.3], "rev-vdW-DF2": [0.0, 0.0, -0.2, -1.6], "optB88-vdW": [0.0, 0.0, 0.0, -0.5], "HSE06-D3(BJ)": [0.0, 0.0, 0.0, 0.0], "ωB97M-V": [0.0, 0.0, 0.0, 0.0], "spread": [0.0, 0.0, 0.2, 1.6]}}, "reactions": [{"equation": "N–H* + HfCl₄ → N–HfCl₃* + HCl", "vibrations": "calculated", "over_its_transition_state_from_the_bound_molecule": {"log10_prefactor_per_second_at_250_C": 12.0, "arrhenius_activation_energy_eV_at_250_C": {"r²SCAN+rVV10": 0.66, "rev-vdW-DF2": 0.65, "optB88-vdW": 0.67, "HSE06-D3(BJ)": 0.72, "ωB97M-V": 0.84}, "log10_rate_constant_per_second": {"r²SCAN+rVV10": [4.2, 5.7, 6.7, 7.4], "rev-vdW-DF2": [4.3, 5.8, 6.8, 7.5], "optB88-vdW": [4.0, 5.5, 6.6, 7.3], "HSE06-D3(BJ)": [3.4, 5.1, 6.2, 7.0], "ωB97M-V": [2.0, 3.9, 5.2, 6.2], "spread": [2.3, 1.9, 1.6, 1.3]}}, "log10_reverse_rate_constant_per_second": {"r²SCAN+rVV10": [12.5, 12.5, 12.4, 12.4], "rev-vdW-DF2": [12.4, 12.4, 12.4, 12.4], "optB88-vdW": [12.4, 12.4, 12.3, 12.3], "HSE06-D3(BJ)": [12.4, 12.4, 12.3, 12.3], "ωB97M-V": [12.1, 12.1, 12.2, 12.2], "spread": [0.4, 0.4, 0.2, 0.2]}, "desorption_of_its_by_product": {"log10_prefactor_per_second_at_250_C": 15.8, "arrhenius_activation_energy_eV_at_250_C": {"r²SCAN+rVV10": 0.42, "rev-vdW-DF2": 0.38, "optB88-vdW": 0.42, "HSE06-D3(BJ)": 0.44, "ωB97M-V": 0.32}, "log10_rate_constant_per_second": {"r²SCAN+rVV10": [10.8, 11.7, 12.4, 12.8], "rev-vdW-DF2": [11.2, 12.1, 12.7, 13.1], "optB88-vdW": [10.7, 11.7, 12.3, 12.8], "HSE06-D3(BJ)": [10.6, 11.6, 12.2, 12.7], "ωB97M-V": [12.0, 12.7, "at once", "at once"], "spread": [1.4, 1.1, null, null]}}, "log10_chance_that_a_colliding_molecule_reacts_before_it_leaves": {"r²SCAN+rVV10": [0.0, 0.0, 0.0, 0.0], "rev-vdW-DF2": [0.0, 0.0, 0.0, 0.0], "optB88-vdW": [0.0, 0.0, 0.0, 0.0], "HSE06-D3(BJ)": [0.0, 0.0, 0.0, 0.0], "ωB97M-V": [0.0, 0.0, 0.0, 0.0], "spread": [0.0, 0.0, 0.0, 0.0]}, "log10_rate_per_site_per_second": {"r²SCAN+rVV10": [2.4, 4.0, 4.1, 4.0], "rev-vdW-DF2": [3.1, 4.1, 4.1, 4.0], "optB88-vdW": [2.3, 4.0, 4.1, 4.0], "HSE06-D3(BJ)": [1.6, 3.9, 4.1, 4.0], "ωB97M-V": [1.7, 3.7, 4.0, 4.0], "spread": [1.5, 0.4, 0.1, 0.0]}}]}, "run_times": ["placing of the adsorbate's starts, by geometry alone: 2 s on 4 vCPUs (AMD EPYC).", "relaxations with a learned potential, and not DFT, 2 runs (110 atoms): 1 to 27 s each on one shared H100.", "anneals by molecular dynamics, and relaxations with a learned potential, and not DFT, 2 runs (108 to 110 atoms): 34 to 61 s each on one shared H100.", "search for poses with the learned potential PET-MAD-S 1.6.0 and D3 (110 atoms): 1,486 s on 16 vCPUs (AMD EPYC).", "r²SCAN+rVV10 relaxation, with the learned potential PET-MAD choosing the steps, 10 runs (105 to 110 atoms): 28 to 105 s each on 16 vCPUs (AMD EPYC).", "r²SCAN+rVV10 single point, with a search for lower electronic states, 10 runs (105 to 110 atoms): 33 to 59 s each on 16 vCPUs (AMD EPYC).", "r²SCAN+rVV10 relaxation of a molecule in the DFT code, with the learned potential PET-MAD choosing the steps, 2 runs (2 to 5 atoms): 18 to 25 s each on 8 vCPUs (AMD EPYC).", "r²SCAN+rVV10 single point of a molecule in the DFT code, with a search for lower electronic states, 2 runs (2 to 5 atoms): 15 to 30 s each on 8 vCPUs (AMD EPYC).", "search for the step's paths with the learned potential PET-MAD and D3(BJ) (110 atoms): 4,430 s on 16 vCPUs (AMD EPYC).", "first guesses at the step's saddles with the learned potential PET-MAD and D3(BJ) (110 atoms): 614 s on 16 vCPUs (AMD EPYC).", "searches for saddles and their ends with a learned potential, and not DFT, 3 runs (110 atoms): 33 to 284 s each on one shared H100.", "turning groups about their bonds, with no energies: 2 s on 4 vCPUs (Intel Xeon).", "checks of the proposed structures with the learned potential PET-MAD and D3(BJ) (110 atoms): 255 s on 8 vCPUs (AMD EPYC).", "r²SCAN+rVV10 search for saddles and their ends in the DFT code, with the learned potential PET-MAD choosing the steps (110 atoms): 1,589 s on 16 vCPUs (AMD EPYC).", "rev-vdW-DF2 single point of a molecule in the DFT code, with a search for lower electronic states, 2 runs (2 to 5 atoms): 12 to 24 s each on 8 vCPUs (AMD EPYC).", "optB88-vdW single point of a molecule in the DFT code, with a search for lower electronic states, 2 runs (2 to 5 atoms): 12 to 24 s each on 8 vCPUs (AMD EPYC).", "HSE06-D3(BJ) single point of a molecule in the DFT code, with a search for lower electronic states, 2 runs (2 to 5 atoms): 12 to 21 s each on 8 vCPUs (AMD EPYC).", "ωB97M-V single point of a molecule in the DFT code, with a search for lower electronic states, 2 runs (2 to 5 atoms): 46 to 55 s each on 8 vCPUs (AMD EPYC, Intel Xeon).", "rev-vdW-DF2 single point, with a search for lower electronic states, 2 runs (105 to 110 atoms): 24 to 30 s each on 16 vCPUs (AMD EPYC).", "optB88-vdW single point, with a search for lower electronic states, 2 runs (105 to 110 atoms): 23 to 28 s each on 16 vCPUs (AMD EPYC).", "HSE06-D3(BJ) single point, with a search for lower electronic states, 2 runs (105 to 110 atoms): 13 s each on one H200.", "ωB97M-V single point, with a search for lower electronic states, 2 runs (105 to 110 atoms): 25 to 26 s each on one H200.", "rev-vdW-DF2 single points on 6 structures in the DFT code, with a search for lower electronic states (110 atoms): 204 s on 16 vCPUs (AMD EPYC).", "optB88-vdW single points on 6 structures in the DFT code, with a search for lower electronic states (110 atoms): 216 s on 16 vCPUs (AMD EPYC).", "HSE06-D3(BJ) single points on 6 structures in the DFT code, with a search for lower electronic states (110 atoms): 74 s on one H200.", "ωB97M-V single points on 6 structures in the DFT code, with a search for lower electronic states (110 atoms): 162 s on one H200.", "r²SCAN+rVV10 force constants by finite differences in the DFT code, 6 runs (105 to 110 atoms): 209 to 628 s each on 16 vCPUs (AMD EPYC).", "r²SCAN+rVV10 force constants by finite differences in the DFT code, 2 runs (2 to 5 atoms): 33 to 136 s each on 8 vCPUs (AMD EPYC, Intel Xeon)."]}